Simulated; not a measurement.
{"formula": "Hf3Ir5", "space_group": "Cmmm", "property": "plasma frequency and Fermi velocity", "method": {"name": "r²SCAN", "program": "The DFT code and BoltzTraP2 26.3.1", "known_error": "In our tests on 28 metals, its plasma frequencies missed the measured ones by 13% in the median and were mostly too high, most of all in the magnets Fe and FeSn, at 1.7 and 2.6 times the measured."}, "notes": ["BoltzTraP2 interpolated the bands from 258 irreducible k-points. The sums over the Fermi surface are at 300 K, without spin–orbit coupling. The plasma frequency is Drude's, unscreened. All electrons are taken to have one mean free path λ, which isn't calculated. Correlations that make electrons heavier are left out."], "values": {"plasma_frequency_eV": 3.7, "rms_fermi_velocity_1e5_m_per_s": 4.42, "resistivity_times_mean_free_path_1e-16_ohm_m2": 17.1, "lowest_plasma_frequency_eV": 3.52, "highest_plasma_frequency_eV": 4.01, "resistivity_times_mean_free_path_along_best_axis_1e-16_ohm_m2": 14.6, "resistivity_times_mean_free_path_along_worst_axis_1e-16_ohm_m2": 19.1}, "structure": {"cell": {"a": 7.445, "b": 8.347, "c": 4.214}, "sites": [["Hf", "2a", 0, 0, 0], ["Hf", "4j", 0, 0.2873, 0.5], ["Ir", "2b", 0.5, 0, 0], ["Ir", "4e", 0.25, 0.25, 0], ["Ir", "4h", 0.2226, 0, 0.5]], "relaxed_in": "r²SCAN", "starting_structure": "a calculated one, made by putting other elements into a structure from the Materials Project or the Crystallography Open Database and relaxing it with the learned potential PET-OMat"}, "ground_state": {"method": "r²SCAN", "program": "dft", "energy_above_hull_meV_per_atom": 15, "magnetic_order": "none"}, "notes_on_the_results": {"notes": ["The plasma frequency is 4.01 eV along b, 3.55 along c and 3.52 along a, with a root mean square of 3.70. On their own k-mesh, these sums have 0.44 states per eV and atom at the Fermi level.", "The resistivity times λ is 14.6 × 10⁻¹⁶ Ω m² along b, 18.3 along c and 19.1 along a, with a harmonic mean of 17.1."]}, "run_times": {"this_property": ["r²SCAN single point with band energies (8 atoms, 336 k-points, bands at 112 k-points): 25 s on 4 vCPUs (AMD EPYC).", "r²SCAN single point with band energies, 2 runs (8 atoms, 336 k-points): 12 s (bands at 258 k-points) and 15 s (bands at 320 k-points) on 16 vCPUs (AMD EPYC).", "BoltzTraP2, band interpolation and Boltzmann transport, 2 runs (8 atoms, 7 bands): 7 s (112 irreducible k-points) and 7 s (258 irreducible k-points) on 4 vCPUs (AMD EPYC).", "Together these used 9.8 vCPU-minutes."]}}